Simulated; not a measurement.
{"formula": "Ti3TeI4Br3", "space_group": "P3m1", "property": "orbital make-up of the electronic states", "method": {"name": "r²SCAN+U+rVV10 (U = 1.4 eV on Ti), with Löwdin's projections of the states", "program": "our DFT code", "known_error": "In our tests on eleven compounds of Cr to Ni, VASP's U, which acts on other orbitals than our DFT code's, gave the d states 1 to 9 points more of the valence edge, in one made the lowest empty state another band's, and moved the d states' centre up by up to 0.4 eV and the anion's p down by up to 0.6 in the five where those were compared, while another choice of orbitals often changes a share by 10 to 60% of itself."}, "notes": ["Our DFT code projects the states on free atoms' orbitals, made orthogonal by Löwdin's method, and our own script averages over energy, so counts and shares are approximate.", "A shell's centre is the mean energy of the middle 80% of its filled states, over all its element's atoms, and its marks are the means around their 10% and 90% points. Its count includes its share of the bonds, so a formally empty shell has one too.", "Energies are from the valence-band top, and states are counted down to −17 eV. A shell may have gaps between its marks, so its centre is a mean and needn't be a level. Weight in a distant band can pull a mark far out, and the centre too.", "The U lowers the filled states of the shell that it acts on and raises the empty ones, so these figures depend on its size.", "The shares of the highest filled and the lowest empty state are means over any states that are degenerate with them. Those within 0.3 eV can differ, since a flatter band nearby can outweigh that state.", "The rest of the states lies in shells that aren't named, such as most elements' outer s, or in no orbital, as between the atoms. Most metals' empty p shells aren't projected on, so their neighbours' counts and shares take in part of that weight.", "These states are calculated without spin–orbit coupling, which would split Br 4p, I 5p and Te 5p.", "The remaining notes are on the crystal's structure and ground state.", "In our tests on five chlorides and bromides, the gap in r²SCAN with a U was up to 1.5 eV too narrow.", "r²SCAN+U+rVV10 can choose the wrong magnetic order, or give one to a crystal that really has none.", "A U can give moments to a compound with one d electron that really has none, as it does the metal SrVO₃, and VO₂, whose ions really pair."], "caution": "The crystal's structure or ground state is in some doubt; see the notes after the results.", "values": {"filled_shells": {"Ti 3d": {"electrons_per_atom": 2.5, "centre_eV": -1.8, "lower_mark_eV": -4.9, "upper_mark_eV": -0.2}, "Te 5s": {"electrons_per_atom": 1.8, "centre_eV": -10.0, "lower_mark_eV": -10.0, "upper_mark_eV": -8.5}, "Te 5p": {"electrons_per_atom": 4.5, "centre_eV": -1.37, "lower_mark_eV": -3.4, "upper_mark_eV": -0.3}, "I 5p": {"electrons_per_atom": 5.3, "centre_eV": -2.36, "lower_mark_eV": -4.0, "upper_mark_eV": -0.8}, "Br 4p": {"electrons_per_atom": 5.4, "centre_eV": -3.06, "lower_mark_eV": -4.2, "upper_mark_eV": -1.6}}, "shares_within_0.3_eV_of_the_valence_band_top_percent": {"Ti 3d": 57, "Te 5p": 18, "I 5p": 16, "Br 4p": 5, "the rest": 3}, "shares_within_0.3_eV_of_the_conduction_band_bottom_percent": {"Ti 3d": 86, "I 5p": 6, "Br 4p": 4, "Te 5p": 3, "the rest": 2}, "shares_of_the_highest_filled_state_percent": {"Ti 3d": 54, "Te 5p": 20, "I 5p": 18, "Br 4p": 5, "the rest": 2}, "shares_of_the_lowest_empty_state_percent": {"Ti 3d": 84, "Br 4p": 5, "Te 5p": 4, "I 5p": 3, "the rest": 4}}, "structure": {"cell": {"a": 7.917, "c": 6.543}, "sites": [["Ti", "3d", 0.1662, 0.8338, 0], ["Te", "1a", 0, 0, 0.2413], ["I", "1b", "1/3", "2/3", 0.7234], ["I", "3d", 0.8337, 0.1663, 0.7466], ["Br", "3d", 0.4887, 0.5113, 0.2126]], "relaxed_in": "r²SCAN+U+rVV10 (U = 1.4 eV on Ti)", "starting_structure": "a calculated one, made by putting other elements into a structure from the Materials Project or the Crystallography Open Database and relaxing it with the learned potential PET-OMat"}, "ground_state": {"method": "r²SCAN+U+rVV10", "program": "our DFT code", "energy_above_hull_meV_per_atom": 26, "magnetic_order": "antiferromagnetic"}, "notes_on_the_results": {"notes": ["The remaining notes are on the crystal's structure and ground state.", "The electrons with a U may settle in several states, and this is the lowest that a search found in this cell."]}, "run_times": {"this_property": ["Our DFT code, r²SCAN+U+rVV10 single point with density of states (22 atoms, 36 k-points, 288-point k-mesh for the density of states, spin-polarised): 20 min on 16 vCPUs (Intel Xeon)."]}}